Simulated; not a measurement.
{"formula": "Cr2GeC", "space_group": "R-3m", "property": "magnetic ground state among collinear orders", "method": {"name": "r²SCAN", "program": "dft", "known_error": "On metals of V to Ni other than oxides and halides in our tests, it told rightly whether a magnet has a net moment or is an antiferromagnet in 82 of 96, made strong magnets' net moments 14% too large on average, and gave moments to 13 of 22 that have no magnetic order. Its competing phases and elements may have used any of our builds. Put on one zero, their energies agreed within 0.13 meV per atom in nine of ten, but about one magnetic run in fifty ended in another state."}, "notes": ["The moments are spins alone, and a site's is that within a sphere whose radius is about 0.4 of its atom's shortest bond.", "r²SCAN puts the magnetic metals Cr, Fe and Co too low in energy beside many of their compounds, so one that has been made can seem unstable, most of all where that element is among its competing phases.", "Plain r²SCAN's moments in the antiferromagnetic metals that we tested were about right where the measured ones are large, but 1 to 2 μB too high where those are about 2 μB or less. Plain r²SCAN also gives moments, small or large, to many metals that have no magnetic order."], "caution": "Some of these results are doubtful; see the notes after them.", "values": {"magnetic_order": "antiferromagnetic", "kind_of_order_is_decided_in_this_method": true, "net_moment_μB_per_formula_unit": 0.0, "site_moments_μB": {"Cr": [2.01, -2.01], "Ge": [0.09, -0.09]}, "list_of_orders": [{"order": "the ground state's order (spins opposed in all of the Cr–Cr pairs at 2.78 Å and none at 4.36 Å)", "energy_meV_per_magnetic_atom": -6.3}, {"order": "parallel spins", "energy_meV_per_magnetic_atom": 0}, {"order": "spins opposed in all of the Cr–Cr pairs at 2.78 Å and all at 4.36 Å", "energy_meV_per_magnetic_atom": 31}, {"order": "spins opposed in 1/6 of the Cr–Cr pairs at 2.78 Å and 1/6 at 4.36 Å", "energy_meV_per_magnetic_atom": 61}]}, "structure": {"cell": {"a": 3.016, "c": 18.379}, "sites": [["Cr", "6c", 0, 0, 0.2227], ["Ge", "3a", 0, 0, 0], ["C", "3b", 0, 0, 0.5]], "relaxed_in": "r²SCAN", "starting_structure": "a calculated one from the Alexandria database"}, "ground_state": {"method": "r²SCAN", "program": "dft", "energy_above_hull_meV_per_atom": 27}, "notes_on_the_results": {"notes": ["By their coarse meshes of k-points, the list's energies can be several meV off.", "The crystal's relaxation began in space group C2/m with 4 atoms in the primitive cell, and ended within 0.03 Å of the higher symmetry of space group R-3m.", "The crystal lies 27 meV per atom above another structure of this formula, one from the Materials Project in space group P6_3/mmc.", "Spins are opposed in all of the Cr–Cr pairs at 2.70 Å and in none at 3.02 Å. The spins form (001) layers 2.1 to 4.1 Å apart, two up and two down.", "This is the lowest state found from 16 collinear starts. The list's distances and energies, per Cr, are from rougher runs with fewer k-points, on the structure relaxed from parallel spins. With the two compared states relaxed and with the full k-points, this state lies 30 meV per Cr below parallel spins. The list leaves out further states, from +80 up.", "This order ends lower than in the list, after a relaxation that strains the crystal by up to 1.2% and shifts atoms by up to 0.05 Å."]}}